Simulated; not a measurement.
{"film": "amorphous InGaZnO₄ (cooled at 3 K/ps)", "defect": "one H in an oxygen vacancy", "method": "Plane-wave PAW DFT in VASP 6.6.1, with the potentials In_d, Ga_d_GW, Zn, O and H, at 450 eV, in a periodic amorphous cell of about 72 metal atoms, made self-consistent at the one k-point (¼, ¼, ¼). Each run begins with a rough one in PBEsol, which in a charged cell gives a BRMIX warning, as it starts from neutral atoms. Every run is a single point at a structure that r²SCAN relaxed in our DFT code, in a cell that a learned potential had quenched. A defect's structure is a minimum from a search about one site. It needn't be the lowest there, nor its charge the stable one. The cell has one defect for about 100 O, and a uniform background cancels any charge. Its O are matched to the perfect film's by the least movement, which also names any vacant site, and a distance from the defect is from the nearest of that site and its H. r²SCAN and LAK are meta-GGAs, and HSE06 is a screened hybrid. A quadrupole coupling, as NMR sees it, is C_Q = eQV_zz/h, where V_zz is the largest principal value in size of the electric field gradient at the nucleus, with the atoms at rest and no spin. η is that tensor's asymmetry, from 0 to 1, and near 1 the sign of C_Q means little. Q is 2.85783 for ²H, −25.58 for ¹⁷O, 772 for ¹¹⁵In, 107 for ⁷¹Ga and 122 for ⁶⁷Zn, in mb (Pyykkö, Mol. Phys. 116, 1328, 2018), the last good to 8%. The cores are frozen, so their polarisation is left out. The atoms described are any H, any hydroxyl's O, the nearest metal to any H on metal and, where electrons are trapped, the nearby metal or pair of metals whose spheres gain most s electrons in r²SCAN. Beside an H, those must also match the metals that hold the electrons in our DFT code. If that leaves no O or no metal, the most changed one is added, which is that within 4 Å whose 1s level the defect moves most, up or down. In, Ga and Zn count as bonded to O within 2.65, 2.35 and 2.5 Å, and to H within 2.45, 2.2 and 2.25, and H to O within 1.3.", "film's_making": "The film is modelled by 8 cubic, periodic and stoichiometric cells of 168 atoms, with no surface and no hydrogen of their own. A learned potential cooled each from a melt, at 3 K/ps from 1,900 to 700 K, at no pressure. r²SCAN relaxed the cells to zero pressure, though a cube keeps a shear stress of about 1 GPa, and aged them: it put a vacancy (neutral, and +2) or a proton at each O, or a hydride beside each metal atom, relaxed, undid that and relaxed again, and kept any form that was over 0.04 eV lower with no O–O or metal–metal bond. A wider search can still find lower ones. A sputtered or ALD film isn't made so, and its structure may differ.", "known_errors": "Against PySCF's r²SCAN with all electrons in 11 small molecules, the gradients at In, Ga and Zn were on average 10 to 12% too small with the usual potentials, and 2 to 4% with semicore ones, which free the next s and p shells. With either they were about 4% too small at O, and 3% too large at H. In four cells of amorphous InGaZnO₄, semicore potentials raised In's by 10%, Ga's by 9% and Zn's by 4%. No value here is corrected for that. In five defects' cells with the usual potentials, a cutoff of 600 eV or four k-points moved an element's in r²SCAN by under 1% on average. No larger cell was tried, and no second code has repeated a film.", "lab_check": "Against seven measured couplings of Zn, Ga and O in crystalline oxides and hydroxides, r²SCAN's median miss was 20%, which misses our bar of 15%, LAK's 20% and HSE06's 18%. r²SCAN's were 20 to 26% too small at three Ga, 43% at the one Zn, and up to 17% too large at three O. With semicore potentials, which we tried afterwards, its median miss was 18%. We found none at In or H, or in a film.", "series": "Quadrupole couplings: single H atoms in oxygen vacancies in amorphous InGaZnO₄ (cooled at 3 K/ps)", "cell": {"name": "cell 4, site 88, from a later search", "atoms_with_no_defect": "In24 Ga24 Zn24 O96", "side_Å": 12.76, "film's_density_g/cm³": 5.88}, "charge": "−1", "hydrogen_is": "H on metal", "metals_about_the_vacant_site_in_the_perfect_film": "In2Ga", "atoms_within_4_Å_of_the_defect_or_described_below,_by_their_numbers_in_this_cell,_xyz_in_Å": "the vacant site: 1.72 0.05 -1.49; H 167: 0.00 0.00 0.00; Ga 47: 1.28 0.91 -0.52; Zn 62: -0.63 -1.31 0.77; In 2: 1.78 0.23 -3.25; In 20: 2.87 -1.72 -1.02; O 135: -1.48 0.57 -2.04; O 84: 0.32 2.40 -0.94; O 137: -0.76 -0.26 2.51; O 129: 1.99 1.31 1.19; O 99: -0.62 -2.19 -1.44; O 133: 1.87 -1.78 0.91; O 122: 3.65 -1.29 -3.15; Ga 40: -2.77 0.38 -0.75; O 103: 4.19 -0.38 -0.03; O 125: -2.69 -1.21 0.21; O 165: -2.49 1.67 0.48; Ga 30: -1.01 2.86 0.29; O 118: 3.53 1.56 -3.47; Ga 33: -1.13 -1.05 -2.83; O 152: 0.16 -1.12 -4.11; In 6: 0.50 1.40 3.10; O 128: 0.37 1.77 -4.20; O 119: -0.60 -3.32 1.03; O 96: 3.52 3.11 -0.98; O 132: 2.16 -3.55 -1.68; In 4: 3.19 -0.40 1.83; O 88: -0.54 3.01 2.03; In 11: -1.05 2.59 -2.67; Ga 32: 1.15 -3.31 1.65; Ga 34: 3.40 3.36 -2.97", "about_this_form": ["Its H is bonded as at charge +1, and metals nearby trap the two further electrons. Except in Ga-rich films with no In, such forms nearly always lie over their site's form at +1 in HSE06, even with the Fermi level at the conduction edge."], "nuclei": [{"nucleus": "²H of atom 167", "is": "an H on metal", "neighbours_(and_how_many_O_each_metal_has)": "Zn at 1.65 Å (4 O), Ga at 1.65 Å (2 O); nearest O at 2.58 and 2.60 Å", "C_Q_MHz": {"r²SCAN": 0.101, "LAK": 0.104, "HSE06": 0.105}, "η": {"r²SCAN": 0.1, "LAK": 0.11, "HSE06": 0.1}}, {"nucleus": "¹⁷O of atom 96", "is": "the most changed O within 4 Å", "neighbours_(and_how_many_O_each_metal_has)": "Zn at 1.86 Å (4 O), Ga at 1.88 Å (4 O), Ga at 2.00 Å (5 O)", "from_the_defect_Å": 3.58, "in_the_perfect_film": "Ga at 1.93 Å (4 O), Zn at 1.94 Å (4 O), Ga at 1.98 Å (4 O), Ga at 2.29 Å (5 O)", "moved_from_there_Å": 0.32, "in_the_perfect_film_in_r²SCAN": {"C_Q_MHz": -2.76, "η": 0.94}, "C_Q_MHz": {"r²SCAN": 3.15, "LAK": 2.99, "HSE06": 3.25}, "η": {"r²SCAN": 0.28, "LAK": 0.28, "HSE06": 0.28}}, {"nucleus": "⁶⁷Zn of atom 62", "is": "the nearest metal to an H on metal", "neighbours": "O at 2.02, 2.04, 2.14 and 2.38 Å; H at 1.65 Å; nearest metal Ga at 2.82 Å", "from_the_defect_Å": 1.65, "in_the_perfect_film": "O at 2.00, 2.07, 2.09, 2.22 and 2.27 Å; nearest metal Ga at 2.74 Å", "moved_from_there_Å": 0.19, "in_the_perfect_film_in_r²SCAN": {"C_Q_MHz": -20.0, "η": 0.64}, "C_Q_MHz": {"r²SCAN": -17.4, "LAK": -18.0, "HSE06": -18.0}, "η": {"r²SCAN": 0.94, "LAK": 0.94, "HSE06": 0.94}}, {"nucleus": "⁷¹Ga of atom 47", "is": "a metal with a share of the trapped electrons", "neighbours": "O at 1.83 and 1.90 Å; H at 1.65 Å; nearest metal In at 2.86 Å", "from_the_defect_Å": 1.37, "in_the_perfect_film": "O at 1.82, 1.84, 1.84 and 1.93 Å; nearest metal Zn at 3.05 Å", "moved_from_there_Å": 0.94, "s_electrons_gained_in_r²SCAN": 0.1, "in_the_perfect_film_in_r²SCAN": {"C_Q_MHz": 11.3, "η": 0.97}, "C_Q_MHz": {"r²SCAN": 11.3, "LAK": 11.7, "HSE06": 11.9}, "η": {"r²SCAN": 0.46, "LAK": 0.51, "HSE06": 0.42}}, {"nucleus": "¹¹⁵In of atom 2", "is": "a metal with a share of the trapped electrons", "neighbours": "O at 2.20, 2.27, 2.28, 2.29 and 2.41 Å; nearest metal Ga at 2.86 Å", "from_the_defect_Å": 1.78, "in_the_perfect_film": "O at 2.06, 2.17, 2.17, 2.19, 2.26 and 2.33 Å; nearest metal Zn at 2.98 Å", "moved_from_there_Å": 0.3, "s_electrons_gained_in_r²SCAN": 0.09, "in_the_perfect_film_in_r²SCAN": {"C_Q_MHz": -226, "η": 0.95}, "C_Q_MHz": {"r²SCAN": -212, "LAK": -224, "HSE06": -228}, "η": {"r²SCAN": 0.85, "LAK": 0.79, "HSE06": 0.85}}], "other_atoms_within_4_Å": {"columns": "the atom (and its neighbours), its distance from the defect in Å, C_Q in MHz in the perfect film in r²SCAN, the same here in r²SCAN, LAK and HSE06, and η here in r²SCAN", "rows": ["In 20 (5 O, was 6 O) 2.17 -252 -269 -266 -286 0.76", "O 135 (InGa2) 2.58 6.19 6.35 6.03 6.49 0.18", "O 84 (InGa2) 2.60 5.38 4.43 4.18 4.56 0.39", "O 137 (In2Zn) 2.63 5.96 4.73 4.37 4.99 0.32", "O 129 (In2GaZn) 2.67 -2.27 -3.44 -3.28 -3.52 0.45", "O 99 (In2GaZn) 2.69 2.10 -2.28 -2.18 -2.37 0.62", "O 133 (In2Ga, was In2GaZn) 2.74 -2.53 3.98 3.72 4.14 0.75", "O 122 (In4Zn) 2.88 -2.33 2.56 2.39 2.64 0.67", "Ga 40 (4 O) 2.89 10.8 12.1 12.1 12.5 0.63", "O 103 (In3) 2.90 4.22 4.82 4.45 5.08 0.51", "O 125 (In2GaZn) 2.96 -2.49 -2.53 -2.38 -2.67 0.34", "O 165 (Ga2Zn) 3.03 5.47 5.39 5.06 5.56 0.20", "Ga 30 (4 O) 3.04 -25.0 -25.9 -26.0 -27.2 0.79", "O 118 (In2GaZn) 3.08 -2.50 2.60 2.48 2.74 0.64", "Ga 33 (4 O) 3.22 -15.0 15.0 15.1 -15.5 0.98", "O 152 (In3Ga) 3.27 4.27 3.77 3.58 3.90 0.39", "In 6 (6 O) 3.44 110 133 134 141 0.61", "O 128 (In3Zn) 3.48 -2.29 -2.35 -2.28 -2.39 0.73", "O 119 (InGaZn) 3.52 2.87 3.79 3.58 3.95 0.66", "O 132 (In2Zn) 3.64 4.33 4.36 4.01 4.57 0.78", "In 4 (6 O) 3.65 231 226 225 239 0.34", "O 88 (InGaZn) 3.67 5.70 5.66 5.35 5.82 0.52", "In 11 (6 O) 3.87 155 123 122 129 0.70", "Ga 32 (4 O) 3.88 -14.8 -13.6 -13.6 -14.4 0.72", "Ga 34 (5 O) 3.99 17.2 -10.6 -10.8 -10.8 0.32"]}, "run_times": ["r²SCAN ground state, with core levels and field gradients, in VASP, 2 runs (168 atoms): 713 to 926 s each on 16 vCPUs (AMD EPYC).", "LAK ground state, with core levels and field gradients, in VASP (168 atoms): 927 s on 16 vCPUs (AMD EPYC).", "HSE06 ground state, with core levels and field gradients, in VASP (168 atoms): 2,411 s on 16 vCPUs (Intel Xeon)."]}